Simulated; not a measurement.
{"formula": "Tl4CeY3Se8", "space_group": "R-3m", "property": "a calculation that gave no result", "of": {"calculation": "a fit to the energies of spin orders", "settings": {"transition": "Curie"}}, "method": {"name": "a fit to the energies of spin orders, for the crystal as relaxed in r²SCAN+rVV10", "program": "The DFT code for the ground state"}, "notes": ["The remaining notes are on the crystal's structure and ground state.", "r²SCAN leaves the 4f electron of trivalent Ce at the Fermi level, which can make an insulator a metal. A partly filled 4f shell has several states in r²SCAN, and a calculation can end in one that is up to 0.1 eV per atom above the lowest.", "r²SCAN+rVV10 can choose the wrong magnetic order, or give one to a crystal that really has none."], "caution": "The crystal's structure or ground state is in some doubt; see the notes after the results.", "structure": {"cell": {"a": 8.379, "c": 23.026}, "sites": [["Tl", "3a", 0, 0, 0], ["Tl", "9e", 0.5, 0, 0], ["Ce", "3b", 0, 0, 0.5], ["Y", "9d", 0.5, 0, 0.5], ["Se", "6c", 0, 0, 0.2352], ["Se", "18h", 0.1624, 0.8376, 0.0971]], "relaxed_in": "r²SCAN+rVV10", "starting_structure": "a calculated one from the Alexandria database"}, "ground_state": {"method": "r²SCAN+rVV10", "program": "dft", "energy_above_hull_meV_per_atom": 4, "magnetic_order": "ferromagnetic", "kind_of_order_is_decided_in_this_method": false}, "notes_on_the_results": {"notes": ["The calculation in r²SCAN+rVV10 gave no ordering temperature. The couplings were to be fitted to the energies of collinear orders. 6 runs were made, in cells of up to 32 atoms, of which 4 are left out, for moments that changed their sizes or directions. The k-meshes have 25 points. That leaves too few to fix the couplings, so there are no values. Spins that turn over or change size with their order don't follow a Heisenberg model.", "The remaining notes are on the crystal's structure and ground state.", "The magnetic order is undecided, since the lowest states are too close to rank with confidence.", "The gap depends on the order: in r²SCAN+rVV10 and on the same k-points, another state, with opposed spins and no net moment, has a gap that is 0.06 eV wider.", "Beside the open 4f shell of trivalent Ce, the gap in r²SCAN+rVV10 usually opens at the 4f levels, and one of this size was typically a third of HSE06's in our tests."]}, "run_times": {"this_calculation": ["r²SCAN+rVV10 single point, 6 runs (32 atoms, spin-polarised): from 1.9 min (25 k-points) to 24 min (24 k-points) on 16 vCPUs (Intel Xeon), summing to 47 min."]}}